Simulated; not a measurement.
{"formula": "La3Ag9Zn2", "space_group": "Immm", "property": "Bader charges", "method": {"name": "r²SCAN, with Bader's analysis of the density", "program": "our DFT code", "known_error": "In our tests on over 100 crystals, our DFT code's and VASP's mean charges of an element differed by 0.01 e in the median, and by about 0.3 e at most, in perchlorates, where our DFT code's match a calculation with all the electrons."}, "notes": ["Sites are numbered by element in the order of the structure's list, and are given only where an element's atoms differ by 0.05 e or more.", "A Bader charge is not an oxidation state: in a salt it's usually smaller, and in an alloy it also counts how the atoms share the space.", "Our own script averages the atoms' charges, and gives any maximum of the density on a bond between two like atoms of a non-metal or metalloid to those atoms.", "Electrons between the atoms, as in an electride, count as an atom's unless the density has a maximum there."], "values": {"mean_charges_e": {"La": 1.53, "Ag": -0.51, "Zn": 0.0}, "charges_of_unlike_sites_e": {"Ag1": -0.42, "Ag2": -0.47, "Ag3": -0.58}, "mean_basin_volumes_Å3": {"La": 23.4, "Ag": 22.1, "Zn": 17.1}}, "structure": {"cell": {"a": 4.649, "b": 9.846, "c": 13.246}, "sites": [["La", "2a", 0, 0, 0], ["La", "4i", 0, 0, 0.3062], ["Ag", "2d", 0.5, 0, 0.5], ["Ag", "8l", 0, 0.2791, 0.1223], ["Ag", "8l", 0, 0.3593, 0.3318], ["Zn", "4h", 0, 0.2077, 0.5]], "relaxed_in": "r²SCAN", "starting_structure": "a calculated one from the Alexandria database"}, "ground_state": {"method": "r²SCAN", "program": "our DFT code", "energy_above_hull_meV_per_atom": 49, "magnetic_order": "none"}, "run_times": {"this_property": ["Our DFT code, r²SCAN single point with Bader charges (14 atoms, 288 k-points): 19 s on 16 vCPUs (Intel Xeon)."]}}